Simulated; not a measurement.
{"formula": "Sr3Al2Si3", "space_group": "Cmcm", "property": "Bader charges", "method": {"name": "r²SCAN, with Bader's analysis of the density", "program": "our DFT code", "known_error": "In our tests on over 100 crystals, our DFT code's and VASP's mean charges of an element differed by 0.01 e in the median, and by about 0.3 e at most, in perchlorates, where our DFT code's match a calculation with all the electrons."}, "notes": ["Sites are numbered by element in the order of the structure's list, and are given only where an element's atoms differ by 0.05 e or more.", "A Bader charge is not an oxidation state: in a salt it's usually smaller, and in an alloy it also counts how the atoms share the space.", "Our own script averages the atoms' charges, and gives any maximum of the density on a bond between two like atoms of a non-metal or metalloid to those atoms.", "Electrons between the atoms, as in an electride, count as an atom's unless the density has a maximum there."], "values": {"mean_charges_e": {"Sr": 1.31, "Al": 0.87, "Si": -1.89}, "charges_of_unlike_sites_e": {"Sr1": 1.26, "Sr2": 1.33, "Si1": -2.22, "Si2": -1.72}, "mean_basin_volumes_Å3": {"Sr": 20.8, "Al": 17.4, "Si": 36.3}}, "structure": {"cell": {"a": 4.391, "b": 11.898, "c": 15.77}, "sites": [["Sr", "4c", 0, 0.03, 0.25], ["Sr", "8f", 0, 0.3379, 0.0997], ["Al", "8f", 0, 0.3741, 0.6178], ["Si", "4c", 0, 0.7458, 0.25], ["Si", "8f", 0, 0.0728, 0.0502]], "relaxed_in": "r²SCAN", "starting_structure": "a calculated one from the Alexandria database"}, "ground_state": {"method": "r²SCAN", "program": "our DFT code", "energy_above_hull_meV_per_atom": 102, "magnetic_order": "none"}, "run_times": {"this_property": ["Our DFT code, r²SCAN single point with Bader charges (16 atoms, 288 k-points): 20 s on 16 vCPUs (Intel Xeon)."]}}